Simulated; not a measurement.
{"formula": "Sr2Ni(SeO3)3", "space_group": "P-1", "property": "surface energy and band edges", "of": {"face": "(0 0 1)", "termination": "O, with Se at 1.53 Å, O at 1.76 Å, O at 1.95 Å and O at 2.57 Å beneath it as cut"}, "method": {"name": "r²SCAN+U (U = 2.4 eV on Ni) on a slab, with HSE06 for the band edges that are marked so", "program": "dft", "known_error": "Magnets with a gap are untested, and on ten faces of other crystals ionisation energies were on average 0.8 eV too low in r²SCAN and 0.4 eV off in HSE06, and up to 1.7 and 1.1 too low. No slab in those tests had a U."}, "notes": ["The slab was started in the crystal's magnetic order, and no other was tried at the face.", "The band edges are the crystal's own, and leave out the face's states in the gap.", "The moments are sizes, for each element's outermost atoms, however deep those lie. Each is within a sphere whose radius is about 0.4 of its atom's shortest bond, so a change in that bond at the face changes the value by that alone.", "The cut isn't flat, but goes round some atoms.", "The cut breaks 10.8 Sr–O (2.57 to 2.69 Å) and 3.6 Ni–O (2.05 Å) bonds per nm², for the two new faces together.", "With a U, the d or f electrons at a face may have several states, and no other was sought.", "The slab is bare and stoichiometric. A learned potential (PET-OMat) chose its cut and starting positions, from which r²SCAN+U relaxed it, with its middle held. A reconstruction may have been missed.", "The remaining notes are on the crystal's structure and ground state.", "In our tests on oxides of divalent Mn or Ni, the gap in r²SCAN with a U was mostly too narrow, by up to 1.8 eV.", "r²SCAN+U can choose the wrong magnetic order, or give one to a crystal that really has none."], "caution": "Some of these results are doubtful; see the notes after them.", "values": {"surface_energy_J_per_m2": 0.54, "ionisation_energy_eV": 7.1, "electron_affinity_eV": 3.49, "ionisation_energy_hse06_eV": 7.7, "electron_affinity_hse06_eV": 3.04, "gap_at_face_eV": 3.32, "filled_surface_states_above_valence_top_eV": 0.3, "tensile_surface_stress_averaged_over_directions_N_per_m": 0.6, "outer_atoms_move_out_from_slab_middle_A": {"O": -1.0}, "moment_within_spheres_of_topmost_atoms_μB": {"Ni": 1.66}, "their_moment_within_spheres_in_the_crystal_μB": {"Ni": 1.7}}, "structure": {"cell": {"a": 7.305, "b": 7.622, "c": 8.732, "alpha": 103.06, "beta": 105.59, "gamma": 95.25}, "sites": [["Sr", "2i", 0.1264, 0.4826, 0.3049], ["Sr", "2i", 0.2556, 0.9148, 0.1107], ["Ni", "2i", 0.4046, 0.6648, 0.7468], ["Se", "2i", 0.1375, 0.9165, 0.7043], ["Se", "2i", 0.2666, 0.3625, 0.9117], ["Se", "2i", 0.4042, 0.2128, 0.5448], ["O", "2i", 0.0091, 0.1239, 0.1815], ["O", "2i", 0.026, 0.2949, 0.854], ["O", "2i", 0.135, 0.6979, 0.5973], ["O", "2i", 0.2697, 0.589, 0.9097], ["O", "2i", 0.328, 0.3612, 0.1139], ["O", "2i", 0.3352, 0.4229, 0.5731], ["O", "2i", 0.3573, 0.9443, 0.849], ["O", "2i", 0.3709, 0.7503, 0.3266], ["O", "2i", 0.4372, 0.187, 0.3566]], "relaxed_in": "r²SCAN+U (U = 2.4 eV on Ni)", "starting_structure": "a calculated one from the Materials Project", "slab": {"atoms": 180, "thickness_A": 24.4, "surface_cell": {"a": 7.62, "b": 14.61, "gamma": 84.7}}}, "ground_state": {"method": "r²SCAN+U", "program": "dft", "energy_above_hull_meV_per_atom": 0, "magnetic_order": "antiferromagnetic"}, "notes_on_the_results": {"notes": ["Relaxing moves O atoms by up to 2.0 Å, so the values are of a face that has rearranged, and may no longer end as it was cut."]}, "run_times": {"this_property": ["The learned potential PET-OMat, first guess at the structure, which DFT may not use (60 atoms): 15 s on 4 vCPUs (AMD EPYC).", "The learned potential PET-OMat, screening and relaxations of candidate slabs, 6 runs: from 17 s (at most 96 atoms) to 23 min (at most 200 atoms, 12 faces) on 16 vCPUs (AMD EPYC), summing to 38 min.", "r²SCAN+U relaxation in a fixed cell, 6 runs (spin-polarised, cell with vacuum): from 3.1 min (120 atoms, 4 k-points, 5 steps) to 9.6 min (180 atoms, 4 k-points, 8 steps) on 16 vCPUs (AMD EPYC), summing to 37 min.", "r²SCAN+U single point, 12 runs (spin-polarised): from 29 s (60 atoms, 18 k-points) to 5.1 min (180 atoms, 4 k-points, cell with vacuum) on 16 vCPUs (AMD EPYC), summing to 28 min.", "r²SCAN+U single point with band energies, 5 runs (spin-polarised): from 21 s (60 atoms, 8 k-points, bands at 1 k-point) to 16 min (180 atoms, 6 k-points, bands at 17 k-points, cell with vacuum) on 16 vCPUs (AMD EPYC), summing to 39 min.", "HSE06 single point with band energies (60 atoms, 6 k-points, bands at 3 k-points, spin-polarised): 82 s on 32 vCPUs (AMD EPYC).", "HSE06 single point, 3 runs (120 atoms, 2 k-points, spin-polarised, cell with vacuum): 9.2 to 12 min each on 16 vCPUs (AMD EPYC), summing to 31 min.", "Together these used 47 vCPU-hours.", "These runs were for 3 cuts of its faces together."]}}